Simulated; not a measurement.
{"formula": "Na6TeO6", "space_group": "R-3", "property": "spin–orbit splittings at the band edges", "method": {"name": "r²SCAN with spin–orbit coupling", "program": "dft", "known_error": "In our tests on 11 semiconductors with no atom heavier than tellurium, r²SCAN's split-off energies were typically 5% under the measured ones (in Carrier and Wei, arXiv:cond-mat/0403409), while its gaps are usually too narrow, and its spin splittings have had only one test against measurement (Sakano et al., arXiv:1205.3005)."}, "notes": ["The bands, and so the gap, were made self-consistent with spin–orbit coupling, with no atom moved.", "The crystal has an inversion, which with time reversal keeps every level twofold, so no band's spins are split.", "Coordinates of k are in the reciprocal axes of the conventional cell.", "The remaining notes are on the crystal's structure and ground state.", "The gap in r²SCAN is typically 20 to 30% too narrow, by our tests."], "values": {"r²SCAN_gap_without_the_coupling_eV": 2.61, "r²SCAN_gap_with_the_coupling_eV": 2.61, "valence_top_at": "zone-boundary point k = (0.5, 0, 0.5)", "conduction_bottom_at": "Γ", "valence_spin_splitting_meV": 0, "valence_spin_splitting_coefficient_α_eV_Å": 0, "conduction_spin_splitting_meV": 0, "conduction_spin_splitting_coefficient_α_eV_Å": 0}, "structure": {"cell": {"a": 8.933, "c": 7.303}, "sites": [["Na", "18f", 0.047, 0.2621, 0.6677], ["Te", "3a", 0, 0, 0], ["O", "18f", 0.0446, 0.1969, 0.1569]], "relaxed_in": "r²SCAN", "starting_structure": "a calculated one, made by putting other elements into a structure from the Materials Project or the Crystallography Open Database and relaxing it with the learned potential PET-OMat"}, "ground_state": {"method": "r²SCAN", "program": "dft", "energy_above_hull_meV_per_atom": 0, "magnetic_order": "none"}, "notes_on_the_results": {"notes": ["Without the coupling, the valence edge at the zone-boundary point k = (0.5, 0, 0.5) has three levels within 285 meV. With it, the second pair of levels there lies 141 meV lower than the first, and the third 286 meV lower. The closest fit to one threefold level has a split-off energy of 16 meV. That doesn't count as a value, since unrelated levels can fit so small an energy by chance.", "Without the coupling, the conduction edge isn't a threefold level that lies clear of the other bands, so it gets no split-off energy."]}, "run_times": {"this_property": ["r²SCAN+SOC single point with band energies (13 atoms, 4×4×4 k-mesh, with a search for the band edges over many further k-points): 9 s on 16 vCPUs (AMD EPYC)."]}}